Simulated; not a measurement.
{"material": "amorphous Si₀.₇Sr₀.₃O₁.₇ on 4H-SiC", "family": "amorphous insulators on GaN and silicon carbide", "design": {"channel": "4H-SiC", "host": "Si", "guest": "Sr", "share": 0.3, "nitrogen": 0}, "what": "one cell of amorphous Si₀.₇Sr₀.₃O₁.₇", "formula": "Sr12O68Si28", "method": "Quenched from the melt with the learned potential PET-MAD, which also gave the vibrations, and relaxed with its cell in r²SCAN (our DFT code). The gap with vibrations is from one snapshot, so its difference from the gap at rest is noisy. A gap is at Γ. It passes over one filled level for every 20 anions, and up to as many empty ones that are spread over fewer than ten atoms. The optical permittivity is from r²SCAN in VASP.", "check_against_measurements": {"summary": "Barriers for holes were compared with 18 photoemission values from three groups, mostly of simple oxides on GaN. A change of insulator within one group's values was 0.63 eV off, against 1.03 eV for predicting no change, but among the metal oxides alone it was hardly better than predicting no change. Barriers for electrons failed the same check (1.6 eV off, no better than no change), and oxynitrides, the interface's own dipole and the other properties are unchecked.", "properties": {"barrier for holes": {"bar": "missed, with an error in a change of 0.63 eV, where 0.5 was allowed and predicting no change gives 1.03", "least_change_taken_as_resolved": "0.65 eV"}}, "failed": {"barrier for electrons": "an error in a change of 1.63 eV, against a bar of 0.50 and 1.60 for predicting no change"}}, "known_limit": "Against 12 measured cases on GaN and SiC, ten of this method's conduction edges were within about 0.8 eV, as often high as low. MgO's was about 3 eV too low, and that of an oxide of Al and Ti 1.5 eV too high. So a change in the barrier for electrons between insulators was no better than predicting none.", "caveats": ["By our own rule, a cell is partly crystallised if its cations' strongest Bragg peak is over half a perfect crystal's. Glassy ones have 0.15 to 0.4 of it, and some lie between.", "The hybrid's gaps of these glasses can miss those of real films by about 2 eV either way. Silica's is 9.9 eV against a measured 8.9 (Afanas'ev and Stesmans, 2000), and MgO's barriers on GaN are 2.3 eV for holes and 0.1 for electrons, against a measured 1.2 and 2.8 (Supardan and colleagues, 2019)."], "quench_ps": 13.8, "partly_crystallised": false, "density_g_cm3": 2.958, "optical_permittivity_zz": 2.376, "gap_ev": {"r2scan": 4.622, "hse06": 5.647, "dielectric_dependent_pbe0": 8.04, "dielectric_dependent_pbe0_with_vibrations": 7.957}, "cations": {"Si": {"anions_around": 4.071, "median_bond_angstrom": 1.633}, "Sr": {"anions_around": 6.25, "median_bond_angstrom": 2.565}}, "largest_force_left_ev_angstrom": 0.04, "structure_from_learned_potential": {"lattice_angstrom": [[11.777, 0.0, 0.0], [0.0, 11.777, 0.0], [0.0, 0.0, 11.777]], "sites_fractional": [["Sr", 0.0993, 0.1103, 0.508], ["O", 0.0873, 0.8996, 0.3015], ["O", 0.8125, 0.0605, 0.5676], ["Si", 0.9075, 0.516, 0.3079], ["Si", 0.1141, 0.9141, 0.809], ["Sr", 0.1087, 0.5246, 0.907], ["O", 0.6595, 0.1196, 0.1273], ["Si", 0.3543, 0.6157, 0.9644], ["Si", 0.2899, 0.5417, 0.3712], ["O", 0.5805, 0.3912, 0.2488], ["Si", 0.7914, 0.9984, 0.4396], ["O", 0.6973, 0.4193, 0.0674], ["O", 0.5168, 0.2917, 0.8308], ["Si", 0.1929, 0.9884, 0.27], ["Si", 0.3982, 0.0412, 0.5845], ["Si", 0.4202, 0.2511, 0.7444], ["Sr", 0.6134, 0.8628, 0.7765], ["O", 0.8774, 0.0865, 0.1875], ["Si", 0.8318, 0.5731, 0.7731], ["O", 0.5618, 0.8194, 0.9705], ["O", 0.4593, 0.7883, 0.2247], ["O", 0.7538, 0.5573, 0.6637], ["O", 0.3135, 0.4922, 0.4987], ["Si", 0.2679, 0.011, 0.0145], ["O", 0.1702, 0.3063, 0.2271], ["O", 0.9295, 0.8828, 0.1611], ["Si", 0.0143, 0.1418, 0.7626], ["O", 0.0688, 0.0161, 0.7278], ["O", 0.5871, 0.5967, 0.3432], ["O", 0.3988, 0.9705, 0.9962], ["O", 0.9102, 0.499, 0.038], ["O", 0.24, 0.0955, 0.3506], ["O", 0.2659, 0.0333, 0.5905], ["O", 0.0059, 0.8468, 0.8586], ["Si", 0.8121, 0.8458, 0.097], ["O", 0.0781, 0.0757, 0.2201], ["O", 0.5685, 0.722, 0.6317], ["O", 0.1661, 0.5026, 0.332], ["O", 0.2635, 0.1483, 0.006], ["Si", 0.8069, 0.4249, 0.9799], ["O", 0.7584, 0.4981, 0.872], ["O", 0.4081, 0.3604, 0.6528], ["O", 0.4817, 0.5784, 0.9388], ["Sr", 0.3387, 0.3406, 0.1294], ["Si", 0.3649, 0.1558, 0.3703], ["O", 0.0418, 0.6734, 0.0295], ["O", 0.8286, 0.7054, 0.8228], ["Sr", 0.7199, 0.6781, 0.4852], ["O", 0.9792, 0.4017, 0.2752], ["Si", 0.9724, 0.9865, 0.2502], ["O", 0.6996, 0.8671, 0.1653], ["O", 0.8983, 0.5468, 0.4377], ["Si", 0.7545, 0.1366, 0.2222], ["O", 0.8479, 0.2991, 0.9595], ["O", 0.7344, 0.879, 0.4553], ["Sr", 0.1642, 0.7394, 0.1755], ["O", 0.1895, 0.9586, 0.9147], ["O", 0.3466, 0.7474, 0.019], ["O", 0.1844, 0.818, 0.7425], ["O", 0.2927, 0.2374, 0.8016], ["O", 0.0296, 0.2314, 0.6649], ["O", 0.8183, 0.7034, 0.0807], ["Si", 0.3927, 0.3783, 0.5169], ["O", 0.3974, 0.8285, 0.8229], ["O", 0.9199, 0.0007, 0.3832], ["O", 0.1774, 0.344, 0.9711], ["O", 0.7187, 0.0823, 0.3479], ["O", 0.2936, 0.6768, 0.3465], ["Si", 0.9327, 0.627, 0.0919], ["Si", 0.4618, 0.7888, 0.5804], ["Si", 0.1081, 0.3723, 0.3264], ["Sr", 0.5622, 0.5012, 0.7633], ["O", 0.4227, 0.1759, 0.2511], ["O", 0.4681, 0.9229, 0.6201], ["Si", 0.5259, 0.4787, 0.3421], ["Sr", 0.5426, 0.9862, 0.2381], ["O", 0.9616, 0.6174, 0.2277], ["Si", 0.7941, 0.0385, 0.7037], ["O", 0.2331, 0.9608, 0.1353], ["Si", 0.302, 0.7512, 0.758], ["O", 0.8796, 0.1157, 0.783], ["O", 0.6722, 0.0575, 0.7573], ["O", 0.0804, 0.1727, 0.8805], ["Si", 0.2051, 0.2299, 0.9069], ["Sr", 0.9653, 0.4131, 0.5839], ["O", 0.5171, 0.415, 0.4665], ["Si", 0.7094, 0.3901, 0.2028], ["O", 0.4489, 0.139, 0.6715], ["O", 0.7805, 0.4954, 0.2541], ["O", 0.8122, 0.8857, 0.9603], ["O", 0.4569, 0.7898, 0.4452], ["O", 0.9586, 0.5253, 0.7633], ["O", 0.392, 0.484, 0.2943], ["O", 0.277, 0.5411, 0.0448], ["Sr", 0.008, 0.2432, 0.1087], ["O", 0.8259, 0.9032, 0.7346], ["O", 0.2854, 0.6357, 0.8358], ["O", 0.4425, 0.0731, 0.4533], ["Si", 0.8719, 0.8339, 0.8466], ["Si", 0.431, 0.8406, 0.9598], ["Si", 0.3794, 0.789, 0.3323], ["O", 0.3418, 0.2708, 0.4494], ["O", 0.7764, 0.2752, 0.2325], ["O", 0.3481, 0.7257, 0.6323], ["Sr", 0.5997, 0.6811, 0.1294], ["O", 0.0898, 0.3185, 0.4487], ["O", 0.2958, 0.896, 0.3226], ["Sr", 0.6755, 0.1771, 0.9264]]}, "structure_after_r2scan": {"lattice_angstrom": [[12.161, 0.111, -0.367], [0.111, 11.722, 0.095], [-0.367, 0.095, 11.536]], "sites_fractional": [["Sr", 0.1084, 0.1182, 0.4934], ["O", 0.0891, 0.9118, 0.3233], ["O", 0.7955, 0.0576, 0.5621], ["Si", 0.9081, 0.517, 0.3223], ["Si", 0.1056, 0.9043, 0.7971], ["Sr", 0.1215, 0.5351, 0.9137], ["O", 0.6643, 0.1302, 0.1126], ["Si", 0.374, 0.6044, 0.953], ["Si", 0.3045, 0.5429, 0.3553], ["O", 0.5912, 0.3863, 0.2543], ["Si", 0.7871, 0.993, 0.4348], ["O", 0.7018, 0.4237, 0.0717], ["O", 0.505, 0.2951, 0.8453], ["Si", 0.1866, 0.9949, 0.2714], ["Si", 0.3939, 0.0417, 0.5978], ["Si", 0.4101, 0.2571, 0.7536], ["Sr", 0.6101, 0.8657, 0.793], ["O", 0.8751, 0.0831, 0.1847], ["Si", 0.8332, 0.5684, 0.776], ["O", 0.549, 0.8408, 0.9847], ["O", 0.4724, 0.8025, 0.2258], ["O", 0.7526, 0.5576, 0.6631], ["O", 0.3285, 0.4976, 0.4883], ["Si", 0.2485, 0.0082, 0.0125], ["O", 0.1675, 0.3142, 0.2262], ["O", 0.9371, 0.8801, 0.1726], ["Si", 0.0048, 0.1314, 0.7425], ["O", 0.0575, 0.0052, 0.7094], ["O", 0.5847, 0.5946, 0.3406], ["O", 0.3736, 0.9577, 0.0225], ["O", 0.9092, 0.4929, 0.0513], ["O", 0.2509, 0.0961, 0.3455], ["O", 0.2655, 0.0308, 0.5928], ["O", 0.004, 0.8382, 0.8497], ["Si", 0.8224, 0.8452, 0.0987], ["O", 0.0673, 0.0889, 0.2461], ["O", 0.5616, 0.7193, 0.6423], ["O", 0.1781, 0.5147, 0.3166], ["O", 0.2576, 0.1454, 0.9936], ["Si", 0.8067, 0.4233, 0.9875], ["O", 0.7612, 0.4962, 0.873], ["O", 0.4094, 0.3585, 0.6497], ["O", 0.5, 0.5905, 0.9241], ["Sr", 0.333, 0.327, 0.1253], ["Si", 0.3731, 0.1519, 0.3702], ["O", 0.0443, 0.6639, 0.0481], ["O", 0.8313, 0.7, 0.8279], ["Sr", 0.7151, 0.6775, 0.4895], ["O", 0.9855, 0.4073, 0.2914], ["Si", 0.9693, 0.9912, 0.2625], ["O", 0.7134, 0.8697, 0.1603], ["O", 0.9037, 0.5512, 0.4531], ["Si", 0.7575, 0.1375, 0.2151], ["O", 0.8439, 0.296, 0.9674], ["O", 0.7361, 0.8718, 0.4459], ["Sr", 0.1291, 0.7395, 0.2256], ["O", 0.1814, 0.9531, 0.9037], ["O", 0.3597, 0.7269, 0.0239], ["O", 0.1753, 0.8071, 0.7352], ["O", 0.2826, 0.259, 0.799], ["O", 0.0093, 0.2184, 0.6381], ["O", 0.825, 0.703, 0.0796], ["Si", 0.4009, 0.3785, 0.511], ["O", 0.3812, 0.8359, 0.8306], ["O", 0.9139, 0.9975, 0.3907], ["O", 0.1561, 0.3392, 0.9685], ["O", 0.7175, 0.0775, 0.3356], ["O", 0.3121, 0.6772, 0.3272], ["Si", 0.9341, 0.6213, 0.099], ["Si", 0.4579, 0.7914, 0.5856], ["Si", 0.1193, 0.3843, 0.3288], ["Sr", 0.5671, 0.5113, 0.751], ["O", 0.4283, 0.1642, 0.2501], ["O", 0.466, 0.9226, 0.6341], ["Si", 0.531, 0.4738, 0.3401], ["Sr", 0.5488, 0.9913, 0.2032], ["O", 0.9556, 0.6195, 0.2414], ["Si", 0.7864, 0.0341, 0.6997], ["O", 0.1903, 0.9766, 0.1281], ["Si", 0.2983, 0.7536, 0.7547], ["O", 0.8791, 0.1073, 0.7759], ["O", 0.6722, 0.0572, 0.755], ["O", 0.08, 0.1702, 0.8559], ["Si", 0.1941, 0.2336, 0.8961], ["Sr", 0.9882, 0.4167, 0.5913], ["O", 0.5233, 0.4129, 0.4695], ["Si", 0.7144, 0.39, 0.2099], ["O", 0.4354, 0.1357, 0.6952], ["O", 0.7832, 0.4934, 0.268], ["O", 0.8234, 0.8858, 0.959], ["O", 0.4517, 0.799, 0.4474], ["O", 0.9574, 0.5208, 0.7728], ["O", 0.3998, 0.4768, 0.2842], ["O", 0.3113, 0.5085, 0.0183], ["Sr", 0.0079, 0.2467, 0.1082], ["O", 0.8158, 0.8968, 0.7306], ["O", 0.293, 0.6328, 0.8278], ["O", 0.4417, 0.0755, 0.4706], ["Si", 0.8728, 0.8289, 0.8441], ["Si", 0.4192, 0.838, 0.9709], ["Si", 0.386, 0.7962, 0.3216], ["O", 0.3523, 0.2752, 0.4354], ["O", 0.783, 0.2735, 0.2389], ["O", 0.345, 0.7347, 0.6292], ["Sr", 0.6066, 0.6885, 0.133], ["O", 0.1218, 0.3374, 0.4588], ["O", 0.2887, 0.8906, 0.3015], ["Sr", 0.6744, 0.1886, 0.914]]}, "run_times": ["r²SCAN and HSE06 on the channel's crystal in our DFT code (8 atoms): 8 s on 16 vCPUs (Intel Xeon).", "melt, quench and vibrations of the glass with PET-MAD, 6 runs (108 atoms): 1,005 to 2,732 s each on 4 vCPUs (AMD EPYC, Intel Xeon).", "r²SCAN relaxation of the glass in our DFT code, 6 runs (108 atoms): 101 to 425 s each on 16 vCPUs (AMD EPYC, Intel Xeon).", "levels of the glass in our DFT code, once with HSE06 and twice with dielectric-dependent PBE0, 6 runs (108 atoms): 180 to 678 s each on 16 vCPUs (AMD EPYC, Intel Xeon).", "melt and quench of the insulator on the channel with PET-MAD, 10 runs (288 atoms): 872 to 1,787 s each on 16 vCPUs (AMD EPYC, Intel Xeon).", "r²SCAN relaxation of the stack in our DFT code, 10 runs (384 atoms): 221 to 599 s each on 16 vCPUs (AMD EPYC, Intel Xeon)."]}